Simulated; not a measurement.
{"formula": "Cs2Se2O5", "space_group": "Cm", "property": "band gap", "method": {"name": "HSE06, without phonons or spin–orbit coupling, but for the values that name the coupling", "program": "dft", "known_error": "In our tests on crystals other than halides to which it gave 4 to 6 eV, HSE06 missed 14 measured band gaps by 0.4 eV on average, nearly always too narrow, and 28 edges of absorption by as much, either way."}, "notes": ["HSE06's band edges were sought on its k-mesh, at points where the ground state's bands lie at or near their edges, and where its own levels pointed to a narrower gap. So a place that symmetry doesn't fix is usually taken from those bands, and is only rough.", "Coordinates of k are in the reciprocal axes of the conventional cell."], "values": {"band_gap_eV": 4.92, "gap_type": "indirect", "valence_top_at": "zone-boundary point k = (0, 1, 0.5)", "conduction_bottom_at": "Γ", "least_direct_gap_eV": 5.12, "least_direct_gap_at": "near k = (0.58, 0.02, −0.5)", "band_gap_with_spin_orbit_eV": 4.92}, "structure": {"cell": {"a": 7.783, "b": 11.993, "c": 4.027, "beta": 94.38}, "sites": [["Cs", "4b", 0, 0.2376, 0], ["Se", "2a", 0.2549, 0, 0.3573], ["Se", "2a", 0.6654, 0, 0.5602], ["O", "2a", 0.4769, 0, 0.2379], ["O", "4b", 0.2556, 0.113, 0.5975], ["O", "4b", 0.2658, 0.3883, 0.4272]], "relaxed_in": "r²SCAN+rVV10", "starting_structure": "a calculated one from the Alexandria database"}, "ground_state": {"method": "r²SCAN+rVV10", "program": "dft", "energy_above_hull_meV_per_atom": 28, "band_gap_eV": 3.91, "magnetic_order": "none"}, "notes_on_the_results": {"notes": ["Spin–orbit coupling doesn't change the gap in r²SCAN on this structure, and so is taken not to change HSE06's.", "The remaining notes are on the crystal's structure and ground state.", "The crystal's relaxation began in space group P1 with 9 atoms in the primitive cell, and ended within 0.03 Å of the higher symmetry of space group Cm.", "The crystal lies 28 meV per atom above another structure of this formula, one built by analogy with a form of Cs₂Te₂O₅, in space group Pbca."]}, "run_times": {"this_property": ["HSE06 single point with band energies (9 atoms, 40 k-points, bands at 7 k-points): 22 s on 16 vCPUs (Intel Xeon).", "r²SCAN single point (9 atoms, 54 k-points): 13 s on 4 vCPUs (Intel Xeon).", "r²SCAN single point (9 atoms, 240 k-points): 15 s on 16 vCPUs (Intel Xeon).", "r²SCAN single point with band energies (9 atoms, 54 k-points, bands at 185 k-points): 8 s on 16 vCPUs (AMD EPYC).", "r²SCAN single point with band energies (9 atoms, 54 k-points, bands at 37 k-points): 21 s on 4 vCPUs (Intel Xeon).", "r²SCAN+SOC single point with band energies (9 atoms, 54 k-points, with a search for the band edges over many further k-points): 45 s on 16 vCPUs (Intel Xeon).", "Together these used 26 vCPU-minutes.", "Of these, the runs added for a study of the band edges with spin–orbit coupling (methods run: r²SCAN, r²SCAN+SOC) used 20 vCPU-minutes.", "A calculation may also rest on runs that weren't added for it."]}}